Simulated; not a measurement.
{"formula": "Sr2ScTaO6", "space_group": "P2_1/c", "property": "lattice thermal conductivity", "of": {"temperature_K": 600}, "method": {"name": "the phonons' Boltzmann equation with three-phonon, four-phonon and isotope scattering, and wave-like tunnelling between branches, on forces from r²SCAN", "program": "The DFT code, phono3py 4.13 and FourPhonon 1.3, with our own scripts for the force constants", "known_error": "In our test of r²SCAN near 300 K on 7 crystals with such strongly damped phonons, it was typically a factor of 1.4 from the measured value, and mostly too low."}, "notes": ["The crystal is taken as perfectly ordered, and any mixing of its elements on one kind of site, as in a solid solution, would usually lower the conductivity, and greatly if their masses differ widely.", "The conductivity is a mean over directions, for the perfect lattice as it is at 0 K, whether or not that survives to this temperature.", "The force constants were fitted to the forces in 70 randomly displaced supercells, with Born charges found by perturbation theory with r²SCAN.", "The strongest bonds set the cubic forces' share, which says little of a loosely held atom.", "The carriers' medians are weighted by the heat that each mode carries, and that of the free path needn't be the product of the other two. These medians follow whichever modes still carry the heat, so more scattering can raise them.", "Branches are counted from the lowest at each wavevector.", "The phonons' mesh has 405 wavevectors, and a listed mode's share of the heat is that of all its equivalent wavevectors together. The modes nearest Γ also stand for the longer waves that the mesh misses, so their shares, and those of the lowest frequencies, depend on the mesh. The four-phonon rates are sampled at random, so the lifetime and share of a mode that is scattered mostly that way can be far off.", "Tunnelling between branches is in the conductivity, and is left out of the shares of the heat and of the medians.", "An element's sites are numbered in the order in which the structure lists them.", "Wavevectors q are in the reciprocal axes of the conventional cell.", "The values leave out spin–orbit coupling.", "The remaining notes are on the crystal's structure and ground state.", "In a wide-gap oxide of Ti, V, Nb, Ta, Mo or W, the gap in r²SCAN is typically 0 to 15% below the measured edge of absorption, by our tests."], "caution": "Some of these results are doubtful; see the notes after them.", "values": {"conductivity_W_per_m_K": 2.0, "conductivity_by_axis_W_per_m_K": {"a": 2.0, "b": 2.1, "c": 2.0}, "isotopically_pure_conductivity_W_per_m_K": 2.0, "conductivity_in_100_nm_grains_W_per_m_K": 1.8, "conductivity_by_axis_within_one_100_nm_grain_W_per_m_K": {"a": 1.8, "b": 1.9, "c": 1.8}, "frequency_below_which_heat_is_carried_in_100_nm_grains_cm-1": {"50%": 73, "90%": 331}, "percent_of_heat_by_the_lowest_three_branches_in_100_nm_grains": 56, "lattice_thermal_diffusivity_mm2_per_s": 0.68, "isochoric_heat_capacity_MJ_per_m3_K": 2.97, "heat_carriers": {"median_free_path_nm": 7.4, "median_speed_km_per_s": 2.9, "median_lifetime_ps": 2.6, "percent_of_heat_capacity_that_carries_half_the_heat": 0.59}, "frequency_below_which_heat_is_carried_cm-1": {"50%": 66, "90%": 316}, "percent_of_heat_by_frequency_cm-1": {"0 to 50": 33, "50 to 100": 34, "100 to 150": 9, "150 to 200": 6, "200 to 250": 2, "250 to 300": 4, "300 to 350": 5, "350 to 400": 4, "over 400": 3}, "percent_of_heat_by_branch": {"1": 19, "2": 24, "3": 19, "4": 2, "5": 2, "6": 1, "7 to 60": 33}, "modes_that_carry_the_most_heat": [{"branch": 2, "at": "q = (0, 1/9, 0)", "equivalent_wavevectors": 2, "frequency_cm-1": 25, "speed_km_per_s": 3.8, "lifetime_ps": 25, "percent_of_heat": 3.7}, {"branch": 3, "at": "q = (0, 1/9, 0)", "equivalent_wavevectors": 2, "frequency_cm-1": 42, "speed_km_per_s": 6.2, "lifetime_ps": 9.3, "percent_of_heat": 3.7}, {"branch": 3, "at": "q = (1/9, 0, −1/5)", "equivalent_wavevectors": 2, "frequency_cm-1": 50, "speed_km_per_s": 6.4, "lifetime_ps": 7.8, "percent_of_heat": 3.7}, {"branch": 3, "at": "q = (1/9, 0, 0)", "equivalent_wavevectors": 2, "frequency_cm-1": 53, "speed_km_per_s": 6.3, "lifetime_ps": 5.6, "percent_of_heat": 2.7}, {"branch": 3, "at": "q = (0, 1/9, 1/5)", "equivalent_wavevectors": 4, "frequency_cm-1": 68, "speed_km_per_s": 5.9, "lifetime_ps": 3.9, "percent_of_heat": 2.7}, {"branch": 2, "at": "q = (0, 0, 1/5)", "equivalent_wavevectors": 2, "frequency_cm-1": 31, "speed_km_per_s": 3.6, "lifetime_ps": 17, "percent_of_heat": 2.6}, {"branch": 1, "at": "q = (1/9, 1/9, −1/5)", "equivalent_wavevectors": 4, "frequency_cm-1": 36, "speed_km_per_s": 3.4, "lifetime_ps": 11, "percent_of_heat": 2.4}, {"branch": 1, "at": "q = (1/9, 1/9, 0)", "equivalent_wavevectors": 4, "frequency_cm-1": 36, "speed_km_per_s": 3.2, "lifetime_ps": 9.6, "percent_of_heat": 2.0}], "heat_capacity_weighted_anharmonic_linewidth_percent_of_frequency": 6.6, "cubic_forces_at_classical_thermal_displacements_percent_of_harmonic": 20, "four_phonon_percent_of_heat_carrying_phonons_scattering": 19, "tunnelling_percent_of_conductivity": 38}, "structure": {"cell": {"a": 5.703, "b": 5.704, "c": 9.862, "beta": 125.28}, "sites": [["Sr", "4e", 0.2539, 0.0201, 0.7499], ["Sc", "2a", 0, 0, 0], ["Ta", "2d", 0.5, 0, 0.5], ["O", "4e", 0.197, 0.0098, 0.2569], ["O", "4e", 0.2619, 0.7173, 0.0309], ["O", "4e", 0.3153, 0.2299, 0.0316]], "relaxed_in": "r²SCAN", "starting_structure": "a calculated one from the Materials Project"}, "ground_state": {"method": "r²SCAN", "program": "dft", "energy_above_hull_meV_per_atom": 0, "magnetic_order": "none"}, "notes_on_the_results": {"notes": ["The conductivity would be 16% higher without four-phonon scattering, and unchanged in the relaxation-time approximation.", "Our own correction for the longest sound waves, which phono3py's mesh samples poorly, gives 10% of the conductivity.", "The grains' walls are taken to scatter every phonon. The conductivity in grains includes 0.77 W/(m K) of tunnelling, which was calculated again with the walls' scattering added to the modes' widths. The values by axis within one grain include tunnelling.", "Tunnelling isn't calculated again for the mean values without four-phonon scattering and with one isotope of each element, but is held at 0.77 W/(m K).", "By the fitted force constants, the lowest optical mode at Γ is 80 cm⁻¹, with 58% of its kinetic energy on Sr and 42% on O (20% on O2 and 19% on O3); and the lowest mode of the waves that double the cell, at q = (0, 0, 1/2), is 64 cm⁻¹, moving the atoms mostly along b, with 52% of its kinetic energy on Sr, 27% on Ta and 14% on O. A mode can be low because its atoms are heavy, so these shares needn't show which atom is held most loosely.", "At 600 K its phonons are strongly damped. Heat then also shifts their frequencies, which is left out, and can change the value by a third or more.", "A separate calculation of its harmonic spectrum, by frozen waves, found no imaginary mode at its own wavevectors."]}, "run_times": {"this_property": ["Drawing of randomly displaced supercells: 3 s on 4 vCPUs (AMD EPYC).", "r²SCAN single point, 67 runs: from 15 s (60 atoms, 6 k-points) to 3.3 min (80 atoms, 6 k-points) on 4 vCPUs, summing to 57 min.", "r²SCAN single point, 5 runs: from 8 s (100 atoms, 4 k-points) to 23 s (100 atoms, 2×2×2 k-mesh) on 16 vCPUs, summing to 74 s.", "r²SCAN single point, 2 runs (100 atoms, 9 k-points): 3 to 4 s each on one H100 GPU.", "r²SCAN DFPT permittivity and Born charges with their ground state (20 atoms, 36 k-points, further k-points of its own for the field's response): 13 s on 16 vCPUs (AMD EPYC).", "phono3py and FourPhonon, phonon Boltzmann transport with three-phonon scattering and randomly sampled four-phonon processes, after a fit of force constants to given forces (20 atoms, 405 three-phonon q-points): 10 min on 16 vCPUs (AMD EPYC).", "Together these used 6.9 vCPU-hours and 7 s of an H100."]}}